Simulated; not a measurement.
{"formula": "K2AgSrCl5", "space_group": "Cmc2_1", "property": "spin–orbit splittings at the band edges", "method": {"name": "r²SCAN with spin–orbit coupling", "program": "dft", "known_error": "In our tests on 11 semiconductors with no atom heavier than tellurium, r²SCAN's split-off energies were typically 5% under the measured ones (in Carrier and Wei, arXiv:cond-mat/0403409), while its gaps are usually too narrow, and its spin splittings have had only one test against measurement (Sakano et al., arXiv:1205.3005)."}, "notes": ["The bands, and so the gap, were made self-consistent with spin–orbit coupling, with no atom moved.", "Coordinates of k are in the reciprocal axes of the conventional cell.", "The remaining notes are on the crystal's structure and ground state.", "r²SCAN+rVV10 puts Cu's and Ag's filled d levels too high, so such a compound's gap is typically 1 to 2 eV too narrow, and can close."], "values": {"r²SCAN_gap_without_the_coupling_eV": 3.6, "r²SCAN_gap_with_the_coupling_eV": 3.54, "valence_top_at": "near k = (0.03, 0.03, 0)", "conduction_bottom_at": "Γ", "valence_spin_splitting_meV": 38, "valence_spin_splitting_coefficient_α_eV_Å": 0.47, "conduction_spin_splitting_meV": 0, "conduction_spin_splitting_coefficient_α_eV_Å": "under 0.05"}, "structure": {"cell": {"a": 4.28, "b": 17.983, "c": 12.87}, "sites": [["K", "4a", 0, 0.1083, 0], ["K", "4a", 0, 0.1236, 0.3797], ["Ag", "4a", 0, 0.4805, 0.2235], ["Sr", "4a", 0, 0.206, 0.6781], ["Cl", "4a", 0, 0.0509, 0.6268], ["Cl", "4a", 0, 0.2869, 0.0271], ["Cl", "4a", 0, 0.305, 0.3272], ["Cl", "4a", 0, 0.3643, 0.6857], ["Cl", "4a", 0, 0.499, 0.9148]], "relaxed_in": "r²SCAN+rVV10", "starting_structure": "a calculated one from the Alexandria database"}, "ground_state": {"method": "r²SCAN+rVV10", "program": "dft", "energy_above_hull_meV_per_atom": 27, "magnetic_order": "none"}, "notes_on_the_results": {"notes": ["Without the coupling, neither edge is a threefold level that lies clear of the other bands, so no split-off energy is given.", "Spins at the valence edge: the band's two branches lie 38 meV apart. The edge lies 0.042 Å⁻¹ from Γ, where time reversal makes them meet, and 11 meV higher than the band there. Near Γ they part by 2αk, with a linear coefficient α of 0.47 eV Å along [1 0 0] and next to nothing across it. The spins keep mostly to one axis, along [0 1 0]. Their component along it makes up 100% of their squared length, with each direction of k weighted by its splitting squared. Rashba's pattern makes up 50% of the spins' squared length, with the same weights.", "Spins at the conduction edge: the band's two branches lie within 1 meV of each other. Near Γ they have no splitting that is linear in k, or one with a coefficient under 0.05 eV Å."]}, "run_times": {"this_property": ["r²SCAN single point, 2 runs (18 atoms): 16 s (20 k-points) and 48 s (96 k-points) on 4 vCPUs (Intel Xeon).", "r²SCAN single point with band energies (18 atoms, 20 k-points, bands at 48 k-points): 20 s on 16 vCPUs (Intel Xeon).", "r²SCAN single point with band energies (18 atoms, 20 k-points, bands at 4 k-points): 10 s on 4 vCPUs (AMD EPYC).", "r²SCAN+SOC single point with band energies (18 atoms, 20 k-points, with a search for the band edges over many further k-points): 2.8 min on 16 vCPUs (Intel Xeon).", "Together these used 55 vCPU-minutes."]}}